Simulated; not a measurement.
{"formula": "CuSb2S4", "space_group": "Fd-3m", "property": "band gap", "method": {"name": "HSE06, without phonons or spin–orbit coupling, but for the values that name the coupling", "program": "dft", "known_error": "In our tests HSE06 closed several narrow gaps, of up to 0.3 eV, and an optical one of 0.75 eV. A zero can also be false where the real crystal has a lower symmetry."}, "notes": ["The calculation keeps the crystal's symmetry, so it could miss a gap that needs orbitals or charges to order, or atoms to pair."], "structure": {"origin_choice": 2, "cell": {"a": 10.76}, "sites": [["Cu", "8a", 0.125, 0.125, 0.125], ["Sb", "16d", 0.5, 0.5, 0.5], ["S", "32e", 0.2474, 0.2474, 0.2474]], "relaxed_in": "r²SCAN", "starting_structure": "a calculated one from the Alexandria database"}, "values": {"band_gap_eV": 0.0, "band_gap_with_spin_orbit_eV": 0.0}, "ground_state": {"method": "r²SCAN", "program": "dft", "energy_above_hull_meV_per_atom": 78, "band_gap_eV": 0.0, "band_gap_with_spin_orbit_eV": 0.0, "magnetic_order": "none"}, "notes_on_the_results": {"notes": ["When HSE06 is made self-consistent with spin–orbit coupling, there is still no gap."]}, "run_times": {"this_property": ["HSE06 single point with band energies (14 atoms, 4×4×4 k-mesh, bands at 3 k-points): 33 s on 16 vCPUs (AMD EPYC).", "HSE06 single point (14 atoms, 4×4×4 k-mesh): 19 s on 16 vCPUs (AMD EPYC).", "r²SCAN+SOC single point with band energies (14 atoms, 5×5×5 k-mesh, with a search for the band edges over many further k-points): 13 s on 16 vCPUs (AMD EPYC).", "HSE06+SOC single point with band energies (14 atoms, 4×4×4 k-mesh, bands at 2 k-points): 2.7 min on 32 vCPUs (AMD EPYC).", "Together these used 1.7 vCPU-hours."]}}